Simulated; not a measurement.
{"formula": "RbAgYF5", "space_group": "C2/c", "property": "relaxed structure and formation energy", "method": {"name": "r²SCAN", "program": "dft", "known_error": "On oxides and halides in our tests, it missed measured formation enthalpies by 0.07 eV per atom and volumes by 1% on average. Its competing phases and elements may have used any of our builds. Put on one zero, their energies agreed within 0.13 meV per atom in nine of ten, but about one magnetic run in fifty ended in another state."}, "notes": ["The hull is built from a list of measured and predicted phases of these elements, in the same method. Most of those were relaxed by a learned potential and then loosely by DFT, which in a few left the potential's cell as it was.", "In our tests the cohesive energies of 22 transition metals missed by 0.4 eV per atom on average, and a compound carries its elements' errors in proportion.", "A label such as F1 counts that element's sites, in the structure's order.", "The formation energy is relative to bcc Rb, fcc Ag, hcp Y (ferromagnetic in r²SCAN, unlike the real metal; the moments lower that metal by about 40 meV per Y atom) and F₂ molecules.", "Our list of phases has no other structure of this formula, so none was compared.", "r²SCAN puts Cu's and Ag's filled d levels too high, so such a compound's gap is typically 1 to 2 eV too narrow, and can close."], "values": {"formation_energy_eV_per_atom": -3.203, "energy_above_hull_meV_per_atom": 93, "cohesive_energy_eV_per_atom": 4.72, "band_gap_eV": 3.36, "gap_is_direct": true, "least_direct_gap_eV": 3.36, "density_g_per_cm3": 4.16, "volume_Å3_per_atom": 18.8, "magnetic_order": "none", "dimensions_of_bonding": 3, "is_polar": false, "nearest_neighbours_Å": {"Y–F": 2.15, "Ag–F": 2.31, "Rb–F": 2.81}, "neighbours": {"Rb": "9 F at 2.81 to 3.26 Å", "Ag": "4 F (2 at 2.31 and 2 at 2.33 Å) [AgF₄, with angles of 85, 99, 119 and 126°]", "Y": "6 F (2 at 2.15, 2 at 2.17 and 2 at 2.19 Å) [YF₆ octahedron, angles 86 to 94°]", "F1": "2 Y at 2.19 Å (137° apart) and 1 Rb at 2.89 Å", "F2": "1 Y at 2.15 Å, 1 Ag at 2.33 Å and 2 Rb at 2.81 and 3.26 Å", "F3": "1 Y at 2.17 Å, 1 Ag at 2.31 Å and 2 Rb at 3.04 and 3.13 Å"}, "shortest_distances_of_other_pairs_Å": {"Rb–Ag": 3.47}, "lowest_mixture_of_other_formulas": [{"formula": "RbY3F10", "space_group": "P6_3mc", "share_of_atoms": 0.408, "formation_energy_eV_per_atom": -4.303}, {"formula": "Rb2YF5", "space_group": "Pnma", "share_of_atoms": 0.3, "formation_energy_eV_per_atom": -3.746, "structure_is_by_analogy": true}, {"formula": "Ag5F4", "space_group": "C2/m", "share_of_atoms": 0.188, "formation_energy_eV_per_atom": -1.064, "structure_is_from": "our own calculations"}, {"formula": "RbAgF3", "space_group": "I4/mcm", "share_of_atoms": 0.104, "formation_energy_eV_per_atom": -2.067, "structure_is_from": "the Materials Project"}], "energy_above_that_mixture_meV_per_atom": 93}, "structure": {"cell": {"a": 6.988, "b": 10.826, "c": 8.152, "beta": 102.66}, "sites": [["Rb", "4e", 0, 0.3419, 0.25], ["Ag", "4e", 0, 0.6624, 0.25], ["Y", "4a", 0, 0, 0], ["F", "4e", 0, 0.0746, 0.25], ["F", "8f", 0.1009, 0.1796, 0.5946], ["F", "8f", 0.1952, 0.4455, 0.9679]], "relaxed_in": "r²SCAN", "before_relaxation": {"source": "a calculated one from the Alexandria database", "space_group": "C2/c", "cell": {"a": 7.302, "b": 11.153, "c": 8.417, "beta": 106.6}, "sites": [["Rb", "4e", 0, 0.3366, 0.25], ["Ag", "4e", 0, 0.6739, 0.25], ["Y", "4a", 0, 0, 0], ["F", "4e", 0, 0.0632, 0.25], ["F", "8f", 0.0928, 0.181, 0.5854], ["F", "8f", 0.1978, 0.4534, 0.9458]]}}, "notes_on_the_results": {"notes": ["DFT reaches this structure both by itself and after a learned potential has taken the relaxation's first steps. No distortion of lower symmetry was looked for, except any that an order of spins or orbitals brings, so the crystal may be unstable against one.", "Through its 4 F, Ag shares corners with 4 Y. Through its 6 F, Y shares corners with 4 Ag and 2 Y (Y–F–Y 137°). That count leaves out Rb.", "No moments survive from a start with parallel spins.", "The band gap is direct, at Γ. The valence bands are as high at the zone-boundary point k = (0, 1, 0), to within 0.01 eV. Here k is in the reciprocal axes of the conventional cell."]}, "run_times": {"relaxation_and_ground_state": ["The learned potential PET-MAD, first guess at the structure, which DFT may not use (16 atoms): 11 s on 4 vCPUs (AMD EPYC).", "r²SCAN single point, 2 runs (16 atoms, 30 k-points, spin-polarised): 23 to 26 s each on 4 vCPUs (Intel Xeon).", "r²SCAN single point (16 atoms, 144 k-points): 25 s on 16 vCPUs (Intel Xeon).", "r²SCAN relaxation, 3 runs (16 atoms): from 6 s (3×3×3 k-mesh, 2 steps) to 11 s (3×3×3 k-mesh, 7 steps) on 16 vCPUs, summing to 24 s.", "r²SCAN single point with band energies (16 atoms, 30 k-points, bands at 78 k-points): 9 s on 16 vCPUs (AMD EPYC).", "r²SCAN single point with band energies (16 atoms, 30 k-points, bands at 10 k-points): 13 s on 4 vCPUs (Intel Xeon).", "Together these used 20 vCPU-minutes."]}}